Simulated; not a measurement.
{"formula": "Ta2W", "space_group": "P-3m1", "property": "electric field gradients and quadrupole couplings", "method": {"name": "r²SCAN", "program": "dft", "known_error": "In our tests on 74 crystals, 83 quadrupole couplings of various elements lay typically 10% from the measured ones, and within 25% four times in five, though small ones can be far off."}, "notes": ["The gradients are for atoms at rest. Vzz is the tensor's principal value of largest size. A coupling is the size of eQVzz/h, for the isotope's tabulated quadrupole moment Q (Stone, IAEA, INDC(NDS)-0833, 2021).", "Spin–orbit coupling is left out, which can move the gradients at and beside Ta and W. In our tests it moved some heavy elements' by next to nothing, and Bi's in Bi₂Se₃ by over half.", "We haven't compared a gradient at W with measurement, so the known error doesn't cover it."], "caution": "Some of these results are doubtful; see the notes after them.", "structure": {"cell": {"a": 4.584, "c": 2.838}, "sites": [["Ta", "2d", "1/3", "2/3", 0.3161], ["W", "1a", 0, 0, 0]], "relaxed_in": "r²SCAN", "starting_structure": "a calculated one from the Alexandria database"}, "values": {"sites": {"Ta": {"Vzz_1e21_V_per_m2": 0.58, "asymmetry": 0.0, "Vzz_axis": "along c (towards a neighbouring Ta)", "isotope": "181Ta", "quadrupole_coupling_size_MHz": 44.7, "highest_NQR_line_MHz": 9.57}, "W": {"Vzz_1e21_V_per_m2": 0.86, "asymmetry": 0.0}}}, "ground_state": {"method": "r²SCAN", "program": "dft", "energy_above_hull_meV_per_atom": 19, "magnetic_order": "none"}, "notes_on_the_results": {"notes": ["At Ta, a coarser mesh of k-points changes the gradient by 8%.", "By Löwdin's projections, Ta's d orbitals hold 4.12 electrons, and dxy + dx²−y² − (dxz + dyz)/2 − dz² is −0.03, with z along the axis of Vzz. These counts move charge from anions to cations, so they compare only between sites with like neighbours, and to about 0.03 electron. A positive imbalance makes Vzz more positive, but uneven p orbitals, which aren't counted, often outweigh it.", "At W, a coarser mesh of k-points may change the gradient by up to a quarter, or by 0.04 × 10²¹ V/m² where it is small.", "The remaining notes are on the crystal's structure and ground state.", "Another structure of this formula, one from Alexandria in space group I4/mmm, lies 19 meV per atom below the crystal."]}, "run_times": {"this_property": ["r²SCAN single point with electric field gradients (3 atoms, 18,432 k-points): 20 s on 16 vCPUs (Intel Xeon).", "r²SCAN single point with electric field gradients (3 atoms, 7,776 k-points): 30 s on 4 vCPUs (Intel Xeon).", "r²SCAN single point (3 atoms, 4,608 k-points): 25 s on 4 vCPUs (Intel Xeon).", "Together these used 9.0 vCPU-minutes."]}}